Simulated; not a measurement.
{"formula": "BaCa2Zn2", "space_group": "P2_1/m", "property": "orbital make-up of the electronic states", "method": {"name": "r²SCAN, with Löwdin's projections of the states", "program": "our DFT code", "known_error": "In our tests on 61 crystals, our DFT code and VASP agreed within 0.05 eV on a centre and 1 point on a share nine times in ten, but another choice of orbitals often changes a share by 10 to 60% of itself, and typically moves a centre by 0.1 eV, or by 0.3 for an early metal's d and 0.7 for a metal's p."}, "notes": ["Our DFT code projects the states on free atoms' orbitals, made orthogonal by Löwdin's method, and our own script averages over energy, so counts and shares are approximate.", "A shell's centre is the mean energy of the middle 80% of its filled states, over all its element's atoms, and its marks are the means around their 10% and 90% points. Its count includes its share of the bonds, so a formally empty shell has one too.", "In our tests against measurement (in arXiv:1505.05245 and arXiv:2007.11150), r²SCAN put the d states of Zn and Cd 1.6 to 3.2 eV too high.", "Energies are from the Fermi level, and states are counted down to −17 eV. A shell may have gaps between its marks, so its centre is a mean and needn't be a level. Weight in a distant band can pull a mark far out, and the centre too.", "Densities of states are of both spins, and are converged to about 5%, except beside narrow peaks and in dips. Those at the Fermi level are averaged over about 0.1 eV, so beside a steep edge they take in its tail.", "The empty d shells of Ba and Ca are projected on for the shares, and not for the counts.", "The d shells of Ba and Ca are wide enough to take in part of the neighbours' states, so their weight at the Fermi level can be too high.", "These states are calculated without spin–orbit coupling, which would split Ba 5p.", "The remaining notes are on the crystal's structure and ground state.", "r²SCAN can give a metal moments that are too large, or that the real one lacks, and can choose the wrong order."], "caution": "Some of these results are doubtful; see the notes after them.", "values": {"filled_shells": {"Ba 5p": {"electrons_per_atom": 6.0, "centre_eV": -14.27, "lower_mark_eV": -14.3, "upper_mark_eV": -14.2}, "Zn 3d": {"electrons_per_atom": 10.0, "centre_eV": -7.16, "lower_mark_eV": -7.5, "upper_mark_eV": -7.0}}, "states_at_the_fermi_level_per_eV_per_atom": 0.86, "mean_states_per_eV_per_atom_in_ranges_from_the_fermi_level": {"−1.5 to 0 eV": 0.64, "−0.3 to 0 eV": 0.83, "0 to 0.3 eV": 0.78, "0 to 1.5 eV": 0.86}, "shares_at_the_fermi_level_percent": {"Ca 3d": 32, "Ba 5d": 27, "the rest": 41}, "states_at_the_fermi_level_per_eV_per_atom_of_its_element": {"Ba 5d": 1.14, "Ca 3d": 0.7, "Zn 3d": 0.005}}, "structure": {"cell": {"a": 5.494, "b": 4.654, "c": 13.292, "beta": 98.07}, "sites": [["Ba", "2e", 0.178, 0.25, 0.2449], ["Ca", "2e", 0.3656, 0.25, 0.8964], ["Ca", "2e", 0.752, 0.25, 0.5027], ["Zn", "2e", 0.3011, 0.25, 0.6536], ["Zn", "2e", 0.9074, 0.25, 0.9953]], "relaxed_in": "r²SCAN", "starting_structure": "a calculated one from the Alexandria database"}, "ground_state": {"method": "r²SCAN", "program": "our DFT code", "energy_above_hull_meV_per_atom": 75, "magnetic_order": "antiferromagnetic"}, "notes_on_the_results": {"notes": ["Within 1.5 eV of the Fermi level the density of states, per eV and atom and averaged over about 0.1 eV, is highest (1.10) at +1.20 eV. Within 1.5 eV of the Fermi level it is lowest (0.45) at −1.05 eV.", "The rest of the states lies in shells that aren't named, such as most elements' outer s, or in no orbital, as between the atoms. At the Fermi level it is so large that the named shells are a poor description. Most metals' empty p shells aren't projected on, so their neighbours' counts and shares take in part of that weight.", "The remaining notes are on the crystal's structure and ground state.", "Another structure of this formula, one from Alexandria in space group Cmmm, lies 51 meV per atom below the crystal."]}, "run_times": {"this_property": ["Our DFT code, r²SCAN single point with density of states, 2 runs (20 atoms, 168 k-points, 504-point k-mesh for the density of states, spin-polarised): 18 to 20 min each on 16 vCPUs (Intel Xeon).", "Of these, the runs added for the analysis of the shells (methods run: r²SCAN) used 4.8 vCPU-hours.", "Of these, the runs added for the analysis of the Fermi level (methods run: r²SCAN) used 5.4 vCPU-hours.", "A calculation may also rest on runs that weren't added for it."]}}